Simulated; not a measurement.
{"formula": "Ca5Al5Sn", "space_group": "P-6m2", "property": "Mössbauer parameters", "of": {"nucleus": "119Sn"}, "method": {"name": "r²SCAN", "program": "dft", "known_error": "In our tests its isomer shifts missed 27 measured ones by 0.12 mm/s on average, and its splittings were typically a quarter off, and too large for tin(II)."}, "notes": ["The parameters are for atoms at rest. Velocities are for the γ ray of 23.87 keV. The splitting has the sign of eQVzz, for the excited level's tabulated quadrupole moment Q of −132 mb (Stone, IAEA, INDC(NDS)-0833, 2021).", "The isomer shift is against CaSnO₃ or SnO₂, from the density at the nucleus by a straight line that is fitted to the measured shifts of 27 sites. How well it ranks similar crystals hasn't been tested.", "Spin–orbit coupling is left out, which can move the gradients at and beside Sn. In our tests it moved some heavy elements' by next to nothing, and Bi's in Bi₂Se₃ by over half."], "values": {"sites": {"Sn": {"isomer_shift_mm_per_s": 1.95, "quadrupole_splitting_mm_per_s": -0.44, "Vzz_1e21_V_per_m2": 5.26, "asymmetry": 0, "Vzz_axis": "along c (towards a neighbouring Ca)"}}}, "structure": {"cell": {"a": 5.563, "c": 10.367}, "sites": [["Ca", "1a", 0, 0, 0], ["Ca", "2h", "1/3", "2/3", 0.3266], ["Ca", "2i", "2/3", "1/3", 0.1905], ["Al", "2g", 0, 0, 0.296], ["Al", "3k", 0.8292, 0.1708, 0.5], ["Sn", "1c", "1/3", "2/3", 0]], "relaxed_in": "r²SCAN", "starting_structure": "a calculated one, made by putting other elements into a structure from the Materials Project or the Crystallography Open Database and relaxing it with the learned potential PET-OMat"}, "ground_state": {"method": "r²SCAN", "program": "dft", "energy_above_hull_meV_per_atom": 26, "magnetic_order": "none"}, "notes_on_the_results": {"notes": ["By Löwdin's projections, Sn's valence shell holds 1.48 s and 3.43 p electrons, of which the p orbital along the axis of Vzz holds 1.08 electrons, and the two across it 1.18 each on average. These counts move charge from anions to cations, so they compare only between sites with like neighbours, and to about 0.03 electron. In our tests an imbalance of under 0.2 electron followed the gradient poorly. In a few test crystals an s electron was worth about +3.6 mm/s of shift, and a p electron −0.4."]}, "run_times": {"this_property": ["r²SCAN single point with electric field gradients (11 atoms, 864 k-points): 10 s on 16 vCPUs (AMD EPYC).", "r²SCAN single point with electric field gradients (11 atoms, 405 k-points): 15 s on 4 vCPUs (AMD EPYC).", "r²SCAN single point (11 atoms, 405 k-points): 33 s on 4 vCPUs (AMD EPYC).", "Together these used 5.9 vCPU-minutes."]}}